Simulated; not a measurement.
{"formula": "SrMg2As2", "space_group": "P-3m1", "property": "relaxed structure and formation energy", "method": {"name": "r²SCAN+rVV10", "program": "dft", "known_error": "On compounds with a large volume per atom in our tests, it missed measured formation enthalpies by 0.06 eV per atom and volumes by 1.7% on average. Its competing phases and elements may have used any of our builds. Put on one zero, their energies agreed within 0.13 meV per atom in nine of ten, but about one magnetic run in fifty ended in another state."}, "notes": ["A learned potential took the relaxation's first steps, and DFT finished it. No distortion of lower symmetry was looked for, except any that an order of spins or orbitals brings, so the crystal may be unstable against one.", "The hull is built from a list of measured and predicted phases of these elements, in the same method. Most of those were relaxed by a learned potential and then loosely by DFT, which in a few left the potential's cell as it was.", "Our list of phases has no other structure of this formula, so none was compared.", "The gap in r²SCAN+rVV10 is typically 20 to 30% too narrow, by our tests."], "values": {"formation_energy_eV_per_atom": -1.161, "energy_above_hull_meV_per_atom": 0, "cohesive_energy_eV_per_atom": 3.5, "band_gap_eV": 1.7, "gap_is_direct": false, "least_direct_gap_eV": 2.24, "density_g_per_cm3": 3.83, "volume_Å3_per_atom": 24.78, "magnetic_order": "none", "dimensions_of_bonding": 3, "is_polar": false, "nearest_neighbours_Å": {"Mg–As": 2.67, "Sr–As": 3.19}, "neighbours": {"Sr": "6 As at 3.19 Å [SrAs₆ octahedron]", "Mg": "4 As (3 at 2.67 and 1 at 2.71 Å) [MgAs₄ tetrahedron]", "As": "4 Mg (3 at 2.67 and 1 at 2.71 Å) and 3 Sr at 3.19 Å"}, "shortest_distances_of_other_pairs_Å": {"Mg–Mg": 3.17, "Sr–Mg": 3.74}, "lowest_mixture_of_other_formulas": [{"formula": "Mg3As2", "space_group": "Ia-3", "share_of_atoms": 0.5, "formation_energy_eV_per_atom": -0.78, "structure_is_from": "the Materials Project"}, {"formula": "Sr2MgAs2", "space_group": "Cmc2_1", "share_of_atoms": 0.5, "formation_energy_eV_per_atom": -1.281, "structure_is_from": "OQMD"}], "energy_above_that_mixture_meV_per_atom": -130}, "structure": {"cell": {"a": 4.401, "c": 7.385}, "sites": [["Sr", "1a", 0, 0, 0], ["Mg", "2d", "1/3", "2/3", 0.3715], ["As", "2d", "1/3", "2/3", 0.738]], "relaxed_in": "r²SCAN+rVV10", "before_relaxation": {"source": "a calculated one from the Materials Project", "space_group": "P-3m1", "cell": {"a": 4.417, "c": 7.415}, "sites": [["Sr", "1a", 0, 0, 0], ["Mg", "2d", "1/3", "2/3", 0.3709], ["As", "2d", "1/3", "2/3", 0.7374]]}}, "notes_on_the_results": {"notes": ["Through its 6 As, Sr shares edges with 6 Sr and 6 Mg, and corners with 12 Mg. Through its 4 As, Mg shares edges with 3 Sr and 3 Mg, and corners with 6 Sr and 6 Mg (Mg–As–Mg 111°).", "The formation energy is relative to fcc Sr (ferromagnetic in r²SCAN+rVV10, unlike the real metal; the moments lower that metal by about 8 meV per Sr atom), hcp Mg and grey As.", "The relaxed crystal is itself among the listed phases, one from the Materials Project, and the Materials Project or the COD lists a sample in its space group.", "No moments survive from a start with parallel spins.", "The band gap is indirect, from Γ to M. The least direct gap lies at Γ."]}, "run_times": {"relaxation_and_ground_state": ["r²SCAN+rVV10 single point, 2 runs (5 atoms): 6 s (75 k-points, spin-polarised) and 7 s (375 k-points) on 4 vCPUs (Intel Xeon).", "r²SCAN+rVV10 relaxation (5 atoms, 75 k-points, 5 steps): 5 s on 4 vCPUs (AMD EPYC 9R45).", "r²SCAN+rVV10 single point with band energies, 2 runs (5 atoms, 75 k-points): 12 s (bands at 25 k-points) and 19 s (bands at 69 k-points) on 4 vCPUs (AMD EPYC).", "Together these used 3.3 vCPU-minutes."]}}